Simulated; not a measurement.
{"formula": "La3Cu3Ga", "space_group": "Cmcm", "property": "orbital make-up of the electronic states", "method": {"name": "r²SCAN, with Löwdin's projections of the states", "program": "our DFT code", "known_error": "In our tests on 61 crystals, our DFT code and VASP agreed within 0.05 eV on a centre and 1 point on a share nine times in ten, but another choice of orbitals often changes a share by 10 to 60% of itself, and typically moves a centre by 0.1 eV, or by 0.3 for an early metal's d and 0.7 for a metal's p."}, "notes": ["Our DFT code projects the states on free atoms' orbitals, made orthogonal by Löwdin's method, and our own script averages over energy, so counts and shares are approximate.", "A shell's centre is the mean energy of the middle 80% of its filled states, over all its element's atoms, and its marks are the means around their 10% and 90% points. Its count includes its share of the bonds, so a formally empty shell has one too.", "Energies are from the Fermi level, and states are counted down to −12 eV, or −17 for La 5d, Ga 4s and Ga 4p. A shell may have gaps between its marks, so its centre is a mean and needn't be a level. Weight in a distant band can pull a mark far out, and the centre too.", "Densities of states are of both spins, and are converged to about 5%, except beside narrow peaks and in dips. Those at the Fermi level are averaged over about 0.1 eV, so beside a steep edge they take in its tail.", "The rest of the states lies in shells that aren't named, such as most elements' outer s, or in no orbital, as between the atoms. Most metals' empty p shells aren't projected on, so their neighbours' counts and shares take in part of that weight.", "The d shell of La is wide enough to take in part of the neighbours' states, so its weight in the filled states and at the Fermi level can be too high.", "The f shell of La is empty in the free atom, so its count is mixed in from other states, and its weight in the filled states and at the Fermi level depends much on the projection."], "structure": {"cell": {"a": 4.332, "b": 10.605, "c": 13.849}, "sites": [["La", "4c", 0, 0.0029, 0.25], ["La", "8f", 0, 0.2874, 0.1009], ["Cu", "4c", 0, 0.6986, 0.25], ["Cu", "8f", 0, 0.4293, 0.5889], ["Ga", "4a", 0, 0, 0]], "relaxed_in": "r²SCAN", "starting_structure": "a calculated one from the Alexandria database"}, "values": {"filled_shells": {"La 5d": {"electrons_per_atom": 2.3, "centre_eV": -1.81, "lower_mark_eV": -4.6, "upper_mark_eV": -0.2}, "La 4f": {"electrons_per_atom": 0.2, "centre_eV": -1.48, "lower_mark_eV": -3.7, "upper_mark_eV": -0.1}, "Cu 3d": {"electrons_per_atom": 9.7, "centre_eV": -3.27, "lower_mark_eV": -3.7, "upper_mark_eV": -2.6}, "Ga 4s": {"electrons_per_atom": 1.2, "centre_eV": -6.32, "lower_mark_eV": -7.3, "upper_mark_eV": -2.5}, "Ga 4p": {"electrons_per_atom": 2.5, "centre_eV": -1.87, "lower_mark_eV": -4.4, "upper_mark_eV": -0.3}}, "states_at_the_fermi_level_per_eV_per_atom": 0.83, "mean_states_per_eV_per_atom_in_ranges_from_the_fermi_level": {"−1.5 to 0 eV": 0.68, "−0.3 to 0 eV": 0.82, "0 to 0.3 eV": 0.72, "0 to 1.5 eV": 0.95}, "shares_at_the_fermi_level_percent": {"La 5d": 61, "Ga 4p": 12, "La 4f": 7, "Cu 3d": 5, "Ga 4s": 1, "the rest": 15}, "states_at_the_fermi_level_per_eV_per_atom_of_its_element": {"La 5d": 1.17, "La 4f": 0.13, "Cu 3d": 0.099, "Ga 4s": 0.045, "Ga 4p": 0.68}}, "ground_state": {"method": "r²SCAN", "program": "our DFT code", "energy_above_hull_meV_per_atom": 37, "magnetic_order": "none"}, "notes_on_the_results": {"notes": ["Within 1.5 eV of the Fermi level the density of states, per eV and atom and averaged over about 0.1 eV, is highest (1.25) at +0.75 eV. Within 1.5 eV of the Fermi level it is lowest (0.42) at the lower end of that range."]}, "run_times": {"this_property": ["Our DFT code, r²SCAN single point with density of states (14 atoms, 243 k-points, 1,280-point k-mesh for the density of states): 3.1 min on 16 vCPUs (Intel Xeon)."]}}